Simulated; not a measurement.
{"material": "amorphous Fe₅₇Si₂₀P₁₈B₅", "nominal_atomic_percent": {"B": 5.0, "Fe": 57.0, "P": 18.0, "Si": 20.0}, "how_its_cells_were_made": "The learned potential PET-OMat-S 1.0 cooled 4 melts of about 100 atoms (starting temperature 2200 to 2500 K) at 60 to 69 K/ps, with its pressure corrected to DFT's, to 45% of their starting temperature, and then to 300 K in a few ps. VASP, in r²SCAN at one k-point, with collinear spin from a ferromagnetic start, then relaxed each glass's atoms and volume at 0 K. So fast a quench leaves more disorder than a real glass has, and the composition may really crystallise or unmix.", "cell": "Number 1 of 4. One cell's values scatter about the glass's.", "atoms_in_the_cell": {"B": 5, "Fe": 55, "P": 17, "Si": 19}, "structure": {"method": "A learned potential's quench, relaxed in r²SCAN by VASP.", "cubic_cell_side_angstrom": 10.348, "positions_angstrom": {"B": [[2.01, 5.83, 0.78], [9.65, 5.92, 5.85], [2.48, 8.11, 5.41], [4.36, 0.27, 7.99], [9.59, 9.84, 6.03]], "Fe": [[3.97, 7.43, 4.37], [3.14, 9.22, 9.06], [3.21, 4.11, 4.28], [8.92, 3.06, 2.72], [1.34, 1.96, 5.09], [9.38, 5.39, 3.86], [4.02, 3.4, 9.84], [0.03, 5.1, 1.42], [6.25, 6.56, 8.96], [2.32, 5.77, 9.13], [7.41, 1.89, 0.93], [3.27, 10.16, 4.39], [9.45, 8.43, 4.29], [9.06, 1.48, 6.53], [7.51, 9.51, 5.85], [5.85, 9.13, 8.29], [1.09, 1.07, 0.96], [6.61, 0.96, 7.85], [5.11, 2.11, 1.97], [8.73, 9.88, 8.05], [8.2, 4.06, 9.73], [0.76, 10.11, 7.56], [10.27, 9.28, 2.13], [1.77, 3.68, 0.75], [7.16, 3.24, 7.4], [2.28, 5.75, 2.77], [5.03, 0.71, 6.05], [5.08, 3.37, 5.77], [7.88, 9.48, 1.91], [0.93, 2.4, 7.48], [1.81, 7.87, 7.34], [7.32, 3.99, 4.82], [2.68, 2.17, 2.88], [8.68, 1.84, 9.04], [1.02, 4.53, 5.33], [5.53, 8.34, 2.31], [2.61, 1.21, 9.07], [3.82, 8.99, 6.63], [5.07, 0.82, 9.93], [5.59, 7.23, 6.47], [0.69, 7.38, 0.49], [9.32, 0.61, 4.24], [8.4, 8.03, 9.7], [3.05, 6.01, 6.14], [8.84, 7.18, 1.72], [4.57, 4.79, 7.69], [6.17, 0.34, 3.78], [1.11, 9.57, 5.24], [8.75, 5.62, 7.73], [5.92, 4.5, 0.93], [1.0, 6.88, 5.0], [7.77, 6.58, 5.42], [6.74, 5.93, 3.02], [9.68, 7.86, 6.78], [3.25, 7.47, 0.9]], "P": [[5.43, 8.97, 4.99], [6.65, 5.29, 6.93], [6.74, 3.39, 2.77], [7.47, 7.86, 3.48], [7.55, 7.79, 7.53], [0.43, 7.08, 2.82], [1.97, 3.66, 8.9], [0.23, 8.44, 8.92], [9.39, 3.53, 7.73], [6.25, 2.94, 9.6], [3.38, 8.7, 2.67], [3.2, 1.74, 0.8], [9.32, 1.02, 1.99], [0.31, 0.93, 9.3], [4.42, 1.88, 4.11], [7.05, 1.69, 5.53], [5.86, 0.04, 1.54]], "Si": [[9.6, 3.02, 4.82], [0.71, 5.83, 7.38], [4.57, 6.17, 2.36], [6.73, 6.86, 0.84], [4.03, 7.19, 8.2], [4.64, 2.35, 7.89], [2.76, 3.56, 6.52], [2.64, 0.74, 6.67], [5.06, 8.45, 10.33], [1.86, 9.32, 0.71], [8.13, 4.86, 1.57], [1.32, 0.41, 3.2], [4.41, 5.75, 10.12], [0.93, 3.64, 3.09], [5.34, 5.53, 4.82], [9.91, 2.89, 0.58], [3.75, 4.03, 1.78], [7.43, 10.24, 9.96], [9.53, 5.99, 9.81]]}}, "density": {"method": "The volume that VASP's r²SCAN gave after the learned potential's quench.", "known_error": "Against 31 measured amorphous metals it was 3% high on average, and its root-mean-square error in a change was 9%.", "g_per_cm3": 6.27}}